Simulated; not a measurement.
{"title": "A matched pair for the selective deposition of HfO₂: Hf(NMe₂)₄, with APTES as the inhibitor, on W(110) and on HfO₂", "precursor": "Hf(NMe₂)₄ [tetrakis(dimethylamido)hafnium]", "inhibitor": "APTES [(3-aminopropyl)triethoxysilane]", "series": ["Selective deposition: Hf(NMe₂)₄ [tetrakis(dimethylamido)hafnium], after each inhibitor, on two surfaces. The first is bare W(110), and the second is amorphous HfO₂ with 6.7 OH per nm²"], "method": "Plane-wave PAW DFT, on periodic slabs. Learned potentials quenched any glass and proposed the poses and paths, and r²SCAN+rVV10 refined the lowest, so it gives the structures, bond lengths and charges. The other functionals' energies are single points on those structures, with hybrids only where the slab has a gap. A lower pose or path may exist, and only a few sorts of first reaction were searched. On a layer those were up to three sorts at what is left of the surface, and one attack on the inhibitor.", "known_errors": "Such calculations failed our test of whether they predict a measured selectivity. A kinetic rule, which we fixed beforehand, turned their energies into a call of growth on one surface, on the other, or with no selectivity. It was right for 22 of 50 published cases (44%), where always saying “no selectivity” is right for 25. Of the 25 selective cases it got 6 and had 3 backwards, and it called 9 of the other 25 selective. Where all the functionals agreed it was right for 19 of 38. On 24 further cases it got 11, as does that same guess. This tests the slabs, the energies and that rule together, and says nothing of any one energy's accuracy. The simpler comparisons of rates that are given here weren't tested themselves, and neither they nor the methods' agreement should be read as a forecast of whether or where a film grows. Each surface is one small, ideal patch, which is taken to stay as it is. A rate is that of the most reactive site that was found, however scarce, so a face with few such sites can seem as reactive as one with many. Steps, grain boundaries, dirt, later reactions, the precursor's decomposition in the gas and the growth of nuclei are left out, so a ratio of first steps' rates isn't a film's selectivity. This method's transition states missed our check against measurements: r²SCAN+rVV10 put 18 of 19, mostly of small molecules on silicon and metals, lower against the gas than experiments do, and was off by 0.38 eV on average (76% of their mean size, or 3.7 decades in a rate at 250 °C), and rev-vdW-DF2 by 0.30 eV (59%). A second check judged r²SCAN+rVV10's mean errors by pass marks that we fixed beforehand. Its measurements are mostly of small molecules, and its desorptions mostly of weakly bound ones, near 200 K. The 55 free-energy barriers to desorption from metals were 22% off, mostly too high, which passes, but is no better than guessing one value for all (rev-vdW-DF2 was 30% off, mostly too low, and misses). Without Au and Ag r²SCAN+rVV10's error is 32%, which would miss. The 31 on bare oxides and graphite were 18% off, which passes (rev-vdW-DF2 was 29% off, and misses). The 20 prefactors of desorption were 1.5 decades off, mostly too high, which only just passes, but is no better than guessing one value for all. The 16 free-energy barriers to a first reaction on metals were 26% off, mostly too low, which misses (rev-vdW-DF2 was 26% off, mostly too low, and misses). The 14 free-energy barriers to a layer's decomposition on metals were 51% off, mostly too high, which misses, and is no better than guessing one value for all (rev-vdW-DF2 was 50% off, and misses). The worst was four times too high, in a perfect layer that left its fragments no free site, and 3 more layers gave no value. The 10 chances that a precursor reacts at a collision were 4.2 decades off, too high in 8, which misses, and is no better than guessing one value for all (rev-vdW-DF2 was 4.0 decades off, too high in 8, and misses). About half of those references are our estimates from the dose that saturates a face, whereas the calculation is for its best site. The 12 chances that H₂ or CH₄ reacts at a collision with a metal were 1.6 decades off, too high in 12, which passes (rev-vdW-DF2 was 1.0 decades off, too high in 10, and passes). The 43 full layers' densities were 27% off, which misses. On metals the outcome was right for 42 of 43 molecules that react on heating, and 18 of 27 that leave whole, which misses. Another 5 of its slowest cases hadn't ended. No rate was checked for a precursor of Mo, Ru or Hf, on a native oxide, or for any precursor on a layer.", "definitions": "Energies are electronic ones, in eV, with no zero-point term. A binding energy, a top and a reaction energy count from the surface and the molecule apart, and are negative where they lie lower. A reaction's top is its highest saddle, or what stands in for one, and its products may lie higher still. Its barrier is that top above the whole molecule's bound state, as it's given. No barrier was searched between that state and the gas or a path's start, so the desorption barrier is taken as the binding's size. A reaction's values are those of the site where its path was followed, and its product may lie lower at another. A table of the fastest reaction's rates takes each method's own fastest at each temperature. But on a layer each reaction's way in from the gas was followed too, and gives the top where it's the harder step. A layer's loss counts from the intact layer, with any co-reactant apart. It's that of one of the better-held molecules, so a weaker one may go sooner, and the last ones later. A method that has no value for it is given r²SCAN+rVV10's in the fates. Those and the uptakes are a freshly dosed layer's, before any co-reactant. A star marks what is bound to the surface, and ·H a molecule or ligand that has taken up a hydrogen.", "rates": {"about": "Rates are by transition-state theory, from each named method's energies on r²SCAN+rVV10's structures, with a value for each temperature. The spread is the range of the methods' logarithms. rev-vdW-DF2 and optB88-vdW are close kin, so their agreement shows little. Gases are ideal, with their translation, rigid rotation, symmetry number and spin. Calculated vibrations are r²SCAN+rVV10's harmonic ones, of the whole molecule and of the surface's light atoms that it engages. A small imaginary one counts as real, and any under 50 cm⁻¹ is raised to that. Estimated vibrations come from a rule of ours, which turns a gas's rigid motions into soft vibrations and is fitted to calculated ones, so their prefactors are only typical ones. On 919 calculated states, most of them outside that fit, it misses the free energy's thermal part by 12% on average (about 13-fold in a rate at 280 °C), and by far more with bulky ligands, so it's shifted to match a like calculated state where there is one. For a bulky precursor that is bonded or reacting on an insulator's layer, that shift instead comes from fits of ours to how tightly its structure is held, made on about 4,000 calculated states. With each face left out in turn, they miss those states' thermal part by 5% on average (about threefold in a rate at 250 °C). They're less sure in the most crowded states, and at a top that is no saddle. On a conductor's layer the same fits are used, and are less sure, since they were made on insulators. They're corrected there by half of their mean miss on the clean face, for that precursor or else for others. Every site is taken to cover 0.2 nm², to match the calculated one, to ignore its neighbours and to trap each molecule that strikes it while it's empty. Desorption follows from that by detailed balance. “At once” marks a constant over kT/h, about 10¹³ s⁻¹, where this theory fails and no spread is given. A reaction's rate is how fast an unreacted site is converted for good, if that were its only reaction. A product can fall back until its by-product leaves, or until a further step uses it up, which is assumed to take a second. Only the time that a site spends unreacted is counted, so a rate can exceed that step's. A layer's group that leaves as a molecule counts as lost only once it's in the gas. An H atom that splits off an arriving molecule on a metal is assumed not to return. The rate includes the wait for a molecule, so it can't exceed the collisions, and methods that all reach that limit may still differ on the barrier. Tunnelling, other conformers and a weakly bound molecule's free gliding are left out, so the spread isn't the whole error. These are single steps on an ideal face, and not rates of growth.", "celsius": [150, 250, 350], "pressures_Pa": {"precursor": 10, "inhibitor": 100}}, "surfaces": {"W(110)": {"is": "bare W(110)", "work_function_eV": {"r²SCAN+rVV10": 4.99}}, "HfO₂": {"is": "amorphous HfO₂ with 6.7 OH per nm²", "note": "This is one patch of 1.2 nm² of one glass, whose sites differ from each other and from other patches'.", "slab's_band_edges_from_the_vacuum_eV": {"r²SCAN+rVV10": {"highest_filled": -5.69, "lowest_empty": -1.4}, "HSE06-D3(BJ)": {"highest_filled": -6.39, "lowest_empty": -1.07}}}}, "precursor_on_the_clean_surfaces": {"W(110)": {"cell": "1.13 nm², 64 atoms before the gas, 3×3 k-points and 510 eV", "whole_molecule": {"held_by": "3 bonds between its Hf and the face's W and 3 bonds between its N and the face's W", "shortest_distances_Å": {"its Hf to the face's W": 2.97, "its N to the face's W": 2.3}, "its_most_stretched_bond": "Hf–N, by 7%", "bader_charge_of_the_bound_molecule_e": -0.37, "binding_energy_eV": {"r²SCAN+rVV10": -4.02, "rev-vdW-DF2": -3.41, "optB88-vdW": -3.36, "spread": "0.66 eV (16%)"}, "vibrations": "calculated", "desorption": {"log10_rate_constant_per_second": {"r²SCAN+rVV10": [-23.7, -14.6, -8.5], "rev-vdW-DF2": [-16.6, -8.8, -3.6], "optB88-vdW": [-15.9, -8.3, -3.2], "spread": [7.8, 6.3, 5.3]}}}, "fastest_reaction_by_r²SCAN+rVV10_at_250_C": {"equation": "Hf(NMe₂)₄ → C₈H₂₃HfN₄* + H*, by C–H scission", "sort": "scission of one of its C–H bonds", "lengths_at_its_top_Å": {"C–H, parting": 1.48}, "bader_charge_of_the_gas's_atoms_at_its_end_e": -1.24, "barrier_eV": {"r²SCAN+rVV10": 0.4, "rev-vdW-DF2": 0.37, "optB88-vdW": 0.44, "spread": "0.07 eV (18%)"}, "reaction_energy_eV": {"r²SCAN+rVV10": -4.89, "rev-vdW-DF2": -4.13, "optB88-vdW": -3.96, "spread": "0.93 eV (19%)"}, "vibrations": "calculated"}, "log10_rate_of_the_fastest_reaction_per_site_per_second": {"r²SCAN+rVV10": [4.1, 4.1, 4.0], "rev-vdW-DF2": [4.1, 4.1, 4.0], "optB88-vdW": [4.1, 4.1, 4.0], "spread": [0.0, 0.0, 0.0]}, "other_reactions": [{"equation": "Hf(NMe₂)₄ → Hf(NMe₂)₃* + NMe₂*", "doubts": ["Some of these results are doubtful; see the notes after them."], "r²SCAN+rVV10": {"reaction_energy_eV": -4.24}, "notes_on_the_results": {"doubts": ["At 250 °C its product mostly falls back.", "One of its bonds parts where no saddle was located, so its saddle is that of another stage."]}}]}, "HfO₂": {"cell": "1.19 nm², 105 atoms before the gas, 1×1 k-points and 540 eV", "doubts": ["Some of these results are doubtful; see the notes after them."], "whole_molecule": {"held_by": "1 bond between its Hf and the face's O, 1 bond between its N and the face's Hf and 1 hydrogen bond between its N and the face's H", "shortest_distances_Å": {"its Hf to the face's O": 2.13, "its N to the face's Hf": 2.33, "its N to the face's H": 1.88}, "its_most_stretched_bond": "Hf–N, by 11%", "bader_charge_of_the_bound_molecule_e": 0.07, "binding_energy_eV": {"r²SCAN+rVV10": -2.19, "rev-vdW-DF2": -1.83, "optB88-vdW": -2.14, "HSE06-D3(BJ)": -2.18, "ωB97M-V": -2.24, "spread": "0.41 eV (19%)"}, "vibrations": "calculated", "desorption": {"log10_rate_constant_per_second": {"r²SCAN+rVV10": [-2.5, 2.2, 5.5], "rev-vdW-DF2": [1.7, 5.7, 8.3], "optB88-vdW": [-1.9, 2.7, 5.9], "HSE06-D3(BJ)": [-2.4, 2.3, 5.5], "ωB97M-V": [-3.2, 1.7, 5.0], "spread": [4.9, 4.0, 3.3]}}}, "fastest_reaction_by_r²SCAN+rVV10_at_250_C": {"equation": "O–H* + Hf(NMe₂)₄ → O–Hf(NMe₂)₃* + HNMe₂", "doubts": ["Some of these results are doubtful; see the notes after them."], "sort": "exchange of its NMe₂ with the face's O–H", "lengths_at_its_top_Å": {"O–H, parting": 1.1, "H–N, forming": 1.5, "Hf–O, forming": 2.56}, "barrier_eV": {"r²SCAN+rVV10": 0.13, "rev-vdW-DF2": 0.16, "optB88-vdW": 0.12, "HSE06-D3(BJ)": 0.13, "ωB97M-V": 0.11, "spread": "0.05 eV (38%)"}, "desorption_barrier_of_the_by_product_eV": {"r²SCAN+rVV10": 1.08, "rev-vdW-DF2": 0.94, "optB88-vdW": 1.08, "HSE06-D3(BJ)": 0.92, "ωB97M-V": 1.17, "spread": "0.25 eV (23%)"}, "vibrations": "calculated and estimated", "notes_on_the_results": {"doubts": ["Another proposed path, which might be lower, came to nothing in DFT."]}}, "log10_rate_of_the_fastest_reaction_per_site_per_second": {"r²SCAN+rVV10": [4.1, 4.1, 4.0], "rev-vdW-DF2": [4.1, 4.1, 3.9], "optB88-vdW": [4.1, 4.1, 4.0], "HSE06-D3(BJ)": [4.1, 4.1, 4.0], "ωB97M-V": [4.1, 4.1, 4.0], "spread": [0.0, 0.0, 0.1]}, "other_reactions": [{"equation": "Hf(NMe₂)₄ → HfC₈H₂₄N₄(H)*, with what it took from the face in brackets", "no_result": "DFT followed it, but its top, its product or its rate was unsound, so its values are left out. As calculated it wasn't clearly faster than those that are given, though it might be."}, {"equation": "Hf(NMe₂)₄ → Hf(NMe₂)₃* + NMe₂*", "no_result": "DFT followed it, but its top, its product or its rate was unsound, so its values are left out. As calculated it wasn't clearly faster than those that are given, though it might be."}], "notes_on_the_results": {"doubts": ["The face has rearranged under the bound molecule, in that 1 of its Hf–O bonds parted. The binding includes that, and no barrier to it was searched for."]}}}, "inhibitor_on_the_clean_surfaces": {"W(110)": {"cell": "1.13 nm², 64 atoms before the gas, 3×3 k-points and 540 eV", "doubts": ["Some of these results are doubtful; see the notes after them."], "whole_molecule": {"held_by": "1 bond between its N and the face's W and 2 bonds between its O and the face's W", "shortest_distances_Å": {"its N to the face's W": 2.3, "its O to the face's W": 2.31}, "bader_charge_of_the_bound_molecule_e": -0.19, "binding_energy_eV": {"r²SCAN+rVV10": -2.89, "rev-vdW-DF2": -2.46, "optB88-vdW": -2.54, "spread": "0.43 eV (15%)"}, "vibrations": "calculated", "desorption": {"log10_prefactor_per_second_at_250_C": 21.2, "log10_rate_constant_per_second": {"r²SCAN+rVV10": [-12.9, -6.3, -1.9], "rev-vdW-DF2": [-7.8, -2.2, 1.5], "optB88-vdW": [-8.7, -3.0, 0.9], "spread": [5.1, 4.1, 3.4]}}}, "fastest_reaction_by_r²SCAN+rVV10_at_250_C": {"equation": "APTES → Si(OEt)₂(C₃H₈N)* + OEt*", "doubts": ["Some of these results are doubtful; see the notes after them."], "sort": "scission of its Si–OEt bond", "lengths_at_its_top_Å": {"Si–O, parting": 2.18}, "bader_charge_of_the_gas's_atoms_at_its_end_e": -1.11, "barrier_eV": "Its top lies below the bound state that is given.", "top_eV": {"r²SCAN+rVV10": -2.99, "rev-vdW-DF2": -2.6, "optB88-vdW": -2.57, "spread": "0.42 eV (14%)"}, "reaction_energy_eV": {"r²SCAN+rVV10": -4.1, "rev-vdW-DF2": -3.61, "optB88-vdW": -3.63, "spread": "0.49 eV (12%)"}, "vibrations": "calculated", "notes_on_the_results": {"doubts": ["Its reaction energy is that of a lower form of the product, to which no way was calculated."]}}, "log10_rate_of_the_fastest_reaction_per_site_per_second": {"r²SCAN+rVV10": [5.2, 5.2, 5.2], "rev-vdW-DF2": [5.2, 5.2, 5.2], "optB88-vdW": [5.2, 5.2, 5.2], "spread": [0.0, 0.0, 0.0]}, "other_reactions": [{"equation": "APTES → C₉H₂₂NO₃Si* + H*, by C–H scission", "doubts": ["Some of these results are doubtful; see the notes after them."], "r²SCAN+rVV10": {"reaction_energy_eV": -3.54}, "notes_on_the_results": {"doubts": ["Its reaction energy is that of a lower form of the product, to which no way was calculated."]}}], "notes_on_the_results": {"doubts": ["One of its paths starts from a minimum at about -3.2 eV in r²SCAN+rVV10, which lies below the bound molecule but wasn't counted as whole. A molecule that settles there is held more firmly, and may face higher barriers, than is given."]}}, "HfO₂": {"cell": "1.19 nm², 105 atoms before the gas, 1×1 k-points and 540 eV", "whole_molecule": {"held_by": "1 bond between its N and the face's Hf and 2 hydrogen bonds between its O and the face's H", "shortest_distances_Å": {"its N to the face's Hf": 2.43, "its O to the face's H": 1.85}, "bader_charge_of_the_bound_molecule_e": 0.07, "binding_energy_eV": {"r²SCAN+rVV10": -2.09, "rev-vdW-DF2": -1.78, "optB88-vdW": -2.16, "HSE06-D3(BJ)": -2.25, "ωB97M-V": -2.19, "spread": "0.47 eV (22%)"}, "vibrations": "calculated", "desorption": {"log10_prefactor_per_second_at_250_C": 21.1, "log10_rate_constant_per_second": {"r²SCAN+rVV10": [-2.1, 2.3, 5.3], "rev-vdW-DF2": [1.5, 5.3, 7.8], "optB88-vdW": [-3.0, 1.6, 4.7], "HSE06-D3(BJ)": [-4.0, 0.8, 4.1], "ωB97M-V": [-3.3, 1.4, 4.6], "spread": [5.5, 4.5, 3.7]}}}, "fastest_reaction_by_r²SCAN+rVV10_at_250_C": {"equation": "O–H* + APTES → O–Si(OEt)₂(C₃H₈N)* + EtOH", "sort": "exchange of its OEt with the face's O–H", "lengths_at_its_top_Å": {"O–H, parting": 1.1, "Si–O, parting": 1.98, "H–O, forming": 1.36, "Si–O, forming": 1.72}, "barrier_eV": {"r²SCAN+rVV10": 0.99, "rev-vdW-DF2": 1.01, "optB88-vdW": 1.04, "HSE06-D3(BJ)": 1.04, "ωB97M-V": 1.11, "spread": "0.12 eV (12%)"}, "top_eV": {"r²SCAN+rVV10": -1.1, "rev-vdW-DF2": -0.78, "optB88-vdW": -1.12, "HSE06-D3(BJ)": -1.21, "ωB97M-V": -1.08, "spread": "0.43 eV (39%)"}, "desorption_barrier_of_the_by_product_eV": {"r²SCAN+rVV10": 0.66, "rev-vdW-DF2": 0.57, "optB88-vdW": 0.73, "HSE06-D3(BJ)": 0.66, "ωB97M-V": 0.68, "spread": "0.16 eV (24%)"}, "vibrations": "calculated and estimated", "log10_prefactor_per_second_at_250_C": 11.7}, "log10_rate_of_the_fastest_reaction_per_site_per_second": {"r²SCAN+rVV10": [1.3, 3.3, 4.2], "rev-vdW-DF2": [1.1, 2.8, 1.8], "optB88-vdW": [0.7, 2.8, 4.1], "HSE06-D3(BJ)": [0.7, 2.8, 4.2], "ωB97M-V": [1.1, 2.9, 3.6], "spread": [0.6, 0.5, 2.4]}, "other_reactions": [{"equation": "APTES → Si(OEt)₂(C₃H₈N)* + OEt*, with further changes of bonds", "r²SCAN+rVV10": {"reaction_energy_eV": -2.56}, "notes_on_the_results": {"doubts": ["Bonds other than its own changed too, and the energies include that.", "A path with a saddle 0.36 eV lower was passed over, for its poorer product or its other stages."]}}, {"equation": "APTES → C₉H₂₂NO₃Si* + H*, by N–H scission", "doubts": ["Some of these results are doubtful; see the notes after them."], "r²SCAN+rVV10": {"top_eV": -0.85, "reaction_energy_eV": -1.12}, "notes_on_the_results": {"doubts": ["At 250 °C its product mostly falls back.", "Its saddle is DFT's version of a proposed path's top, and wasn't joined to the reactants and the product, so a higher one may lie on the way.", "Its reaction energy is that of a lower form of the product, to which no way was calculated."]}}]}}, "inhibitor_layers": {"W(110)": {"form": "a layer of SiC₇H₁₈NO₂ and C₂H₅O from APTES, held by Si–W, O–W and N–W bonds (APTES → SiC₇H₁₈NO₂* + C₂H₅O*)", "molecules_in_the_cell": 2, "molecules_per_nm2": 1.3, "height_Å": 5.8, "bonds_to_the_face_of_its_largest_fragment": {"N–W": {"for_each_molecule": 1.0, "mean_Å": 2.3}, "Si–W": {"for_each_molecule": 1.5, "mean_Å": 2.6}, "O–W": {"for_each_molecule": 1.5, "mean_Å": 2.32}, "C–W": {"for_each_molecule": 0.5, "mean_Å": 2.62}}, "share_of_the_face_hidden_from_above": 0.91, "widest_opening_from_above_Å": 1.2, "widest_opening_with_one_missing_Å": 5.9, "energy_of_adding_the_first_eV": {"r²SCAN+rVV10": -4.26, "rev-vdW-DF2": -3.84, "optB88-vdW": -3.89, "spread": "0.42 eV (10%)"}, "loss_by_heat": {"equation": "C₇H₁₈NO₂Si* → C₃H₈N* + C₄H₁₀O₂Si*", "doubts": ["Some of these results are doubtful; see the notes after them."], "top_eV": {"r²SCAN+rVV10": 1.02, "rev-vdW-DF2": 0.96, "optB88-vdW": 1.03, "spread": "0.07 eV (7%)"}, "vibrations": "calculated and estimated", "notes_on_the_results": {"doubts": ["By r²SCAN+rVV10 at 250 °C its product mostly falls back, so its rate of crossing is an upper limit on its decomposing by this path.", "In C₇H₁₈NO₂Si* → C₃H₈N* + C₄H₁₀O₂Si* nothing was followed to the gas. Its products lie where the path ended, which may be far above their lowest places. So the molecule may decompose nearly as fast as it crosses that top.", "Its molecules also rest on the face by a fully bonded N, O or S. Scissions at that atom weren't searched, so the layer may go far sooner than this."]}}}, "HfO₂": {"form": "a layer of SiC₇H₁₈NO₂ from APTES, held by Si–O and N–Hf bonds, in place of some of the face's H (APTES + H* → SiC₇H₁₈NO₂* + C₂H₆O)", "molecules_in_the_cell": 2, "molecules_per_nm2": 1.7, "height_Å": 5.2, "bonds_to_the_face": {"N–Hf": {"for_each_molecule": 0.5, "mean_Å": 2.43}, "Si–O": {"for_each_molecule": 1.0, "mean_Å": 1.61}}, "hydrogen_bonds": {"the face's O–H to its O": {"for_each_molecule": 1.5, "mean_Å": 2.06}, "its N–H to the face's O": {"for_each_molecule": 0.5, "mean_Å": 2.2}}, "share_of_the_face_hidden_from_above": 0.89, "widest_opening_from_above_Å": 1.5, "widest_opening_with_one_missing_Å": 6.2, "face's_protons_left_in_the_cell": {"O–H": 6}, "energy_of_adding_the_first_eV": {"r²SCAN+rVV10": -1.89, "rev-vdW-DF2": -1.63, "optB88-vdW": -1.91, "HSE06-D3(BJ)": -2.07, "ωB97M-V": -1.96, "spread": "0.44 eV (23%)"}, "loss_by_heat": {"equation": "C₇H₁₈NO₃Si* + H* → C₇H₁₉NO₃Si", "doubts": ["Some of these results are doubtful; see the notes after them."], "top_eV": {"r²SCAN+rVV10": 1.31, "rev-vdW-DF2": 1.19, "optB88-vdW": 1.26, "HSE06-D3(BJ)": 1.32, "ωB97M-V": 1.49, "spread": "0.30 eV (23%)"}, "note": "In r²SCAN+rVV10 its top is crossed far faster than this, and the rate is set by the escape of what leaves.", "reaction_energy_with_the_by_product_adsorbed_eV": {"r²SCAN+rVV10": 1.18, "rev-vdW-DF2": 1.05, "optB88-vdW": 1.09, "HSE06-D3(BJ)": 1.18, "ωB97M-V": 1.29, "spread": "0.24 eV (20%)"}, "reaction_energy_with_the_by_product_in_the_gas_eV": {"r²SCAN+rVV10": 4.07, "rev-vdW-DF2": 3.56, "optB88-vdW": 4.11, "HSE06-D3(BJ)": 4.15, "ωB97M-V": 4.36, "spread": "0.80 eV (20%)"}, "vibrations": "calculated", "notes_on_the_results": {"doubts": ["The layer is crowded, in that its weakest molecule gains 0.6 eV less than a lone one in r²SCAN+rVV10. Any one molecule's loss can relieve that, so a fast loss may only thin the layer."]}}}}, "precursor_on_a_full_layer": {"W(110)": {"note": "These take the layer as given, though r²SCAN+rVV10 doesn't show it to stay at 150 or 250 or 350 °C.", "cell": "1.48 nm², with 158 atoms in the slab and its layer, 2×2 k-points and a cutoff of 540 eV", "whole_molecule": {"held_by": "no bond or hydrogen bond, going by distances", "shortest_distances_Å": {"its H to an inhibitor's H": 2.2}, "height_of_its_Hf_above_the_undisturbed_layer's_highest_heavy_atom_Å": 2.2, "bader_charge_of_the_bound_molecule_e": 0.01, "binding_energy_eV": {"r²SCAN+rVV10": -0.71, "rev-vdW-DF2": -0.62, "optB88-vdW": -0.91, "spread": "0.29 eV (41%)"}, "vibrations": "estimated", "desorption": {"log10_rate_constant_per_second": {"r²SCAN+rVV10": [11.9, "at once", "at once"], "rev-vdW-DF2": ["at once", "at once", "at once"], "optB88-vdW": [9.6, 11.4, 12.6]}}}, "fastest_reaction_by_r²SCAN+rVV10_at_250_C": {"equation": "[C₇H₁₇NO₂Si]H* + Hf(NMe₂)₄ → [C₇H₁₇NO₂Si]Hf(NMe₂)₃* + HNMe₂, where the inhibitor's group is in square brackets", "sort": "an attack at the inhibitor's own N–H", "lengths_at_its_top_Å": {"N–H, parting": 1.3, "H–N, forming": 1.32, "Hf–N, forming": 2.26}, "barrier_eV": {"r²SCAN+rVV10": 0.87, "rev-vdW-DF2": 0.89, "optB88-vdW": 0.85, "spread": "0.04 eV (5%)"}, "reaction_energy_with_the_by_product_in_the_gas_eV": {"r²SCAN+rVV10": 0.26, "rev-vdW-DF2": 0.27, "optB88-vdW": 0.02, "spread": "0.25 eV (96%)"}, "desorption_barrier_of_the_by_product_eV": {"r²SCAN+rVV10": 0.68, "rev-vdW-DF2": 0.56, "optB88-vdW": 0.7, "spread": "0.14 eV (21%)"}, "vibrations": "estimated", "log10_prefactor_per_second_at_250_C": 10.9, "notes_on_the_results": {"doubts": ["The search met a form of the layer that lies 0.22 eV below the one that it was given, and its energies count from that."]}}, "log10_rate_of_the_fastest_reaction_per_site_per_second": {"r²SCAN+rVV10": [-5.1, -5.0, -4.8], "rev-vdW-DF2": [-6.5, -6.1, -5.8], "optB88-vdW": [-2.5, -2.9, -3.1], "spread": [4.0, 3.2, 2.7]}, "other_reactions": [{"equation": "Hf(NMe₂)₄ → C₈H₂₃HfN₄* + H*, by C–H scission", "doubts": ["Some of these results are doubtful; see the notes after them."], "r²SCAN+rVV10": {"reaction_energy_eV": 0.14}, "notes_on_the_results": {"doubts": ["Its product has a HfC₈H₂₃N₄ with no bond to the face or the layer. Whether that would stay wasn't calculated.", "The search met a form of the layer that lies 0.22 eV below the one that it was given, and its energies count from that."]}}, {"equation": "Hf(NMe₂)₄ → Hf(NMe₂)₃* + NMe₂*", "doubts": ["Some of these results are doubtful; see the notes after them."], "r²SCAN+rVV10": {"reaction_energy_eV": 0.7}, "notes_on_the_results": {"doubts": ["Its saddle wasn't followed down to the reactants and the products.", "Its product has a HfC₆H₁₈N₃ with no bond to the face or the layer. Whether that would stay wasn't calculated.", "The search met a form of the layer that lies 0.22 eV below the one that it was given, and its energies count from that."]}}], "notes_on_the_results": {"doubts": ["The search met a form of the layer that lies 0.22 eV below the one that it was given, and its energies count from that."]}}, "HfO₂": {"cell": "1.19 nm², with 161 atoms in the slab and its layer, 1×1 k-points and a cutoff of 540 eV", "not_searched": ["The clean face's reaction Hf(NMe₂)₄ → Hf(NMe₂)₃* + NMe₂* wasn't searched here."], "whole_molecule": {"held_by": "no bond or hydrogen bond, going by distances", "shortest_distances_Å": {"its H to an inhibitor's H": 2.12}, "height_of_its_Hf_above_the_undisturbed_layer's_highest_heavy_atom_Å": 0.1, "bader_charge_of_the_bound_molecule_e": 0.01, "binding_energy_eV": {"r²SCAN+rVV10": -0.92, "rev-vdW-DF2": -0.79, "optB88-vdW": -1.19, "HSE06-D3(BJ)": -0.96, "ωB97M-V": -1.04, "spread": "0.40 eV (43%)"}, "vibrations": "estimated", "desorption": {"log10_prefactor_per_second_at_250_C": 19.1, "log10_rate_constant_per_second": {"r²SCAN+rVV10": [9.4, 11.3, 12.5], "rev-vdW-DF2": [11.0, 12.6, "at once"], "optB88-vdW": [6.2, 8.7, 10.3], "HSE06-D3(BJ)": [8.9, 10.9, 12.2], "ωB97M-V": [8.1, 10.2, 11.6], "spread": [4.8, 3.9, null]}}}, "fastest_reaction_by_r²SCAN+rVV10_at_250_C": {"equation": "[C₇H₁₇NO₂Si]H* + Hf(NMe₂)₄ → [C₇H₁₇NO₂Si]Hf(NMe₂)₃* + HNMe₂, where the inhibitor's group is in square brackets", "sort": "an attack at the inhibitor's own N–H", "lengths_at_its_top_Å": {"N–H, parting": 1.28, "H–N, forming": 1.32, "Hf–N, forming": 2.3}, "barrier_eV": {"r²SCAN+rVV10": 0.73, "rev-vdW-DF2": 0.73, "optB88-vdW": 0.8, "HSE06-D3(BJ)": 0.85, "ωB97M-V": 0.85, "spread": "0.12 eV (16%)"}, "reaction_energy_with_the_by_product_in_the_gas_eV": {"r²SCAN+rVV10": -0.28, "rev-vdW-DF2": -0.19, "optB88-vdW": -0.5, "HSE06-D3(BJ)": -0.34, "ωB97M-V": -0.38, "spread": "0.31 eV (111%)"}, "desorption_barrier_of_the_by_product_eV": {"r²SCAN+rVV10": 0.47, "rev-vdW-DF2": 0.44, "optB88-vdW": 0.51, "HSE06-D3(BJ)": 0.39, "ωB97M-V": 0.5, "spread": "0.12 eV (26%)"}, "vibrations": "calculated and estimated", "log10_prefactor_per_second_at_250_C": 12.1}, "log10_rate_of_the_fastest_reaction_per_site_per_second": {"r²SCAN+rVV10": [-0.5, -1.0, -1.4], "rev-vdW-DF2": [-2.1, -2.3, -2.4], "optB88-vdW": [1.9, 0.9, 0.3], "HSE06-D3(BJ)": [-1.5, -1.8, -2.0], "ωB97M-V": [-0.6, -1.1, -1.4], "spread": [4.0, 3.2, 2.7]}, "other_reactions": [{"equation": "Hf(NMe₂)₄ → HfC₈H₂₄N₄(H)*, with what it took from the face in brackets", "doubts": ["Some of these results are doubtful; see the notes after them."], "r²SCAN+rVV10": {"reaction_energy_eV": -0.62}, "notes_on_the_results": {"doubts": ["At 250 °C its product mostly falls back.", "Other bonds changed too, or an inhibitor was pushed up, and the energies include that."]}}]}}, "precursor_on_a_layer_with_one_molecule_missing": {"W(110)": {"note": "These take the layer as given, though r²SCAN+rVV10 doesn't show it to stay at 150 or 250 or 350 °C.", "cell": "1.48 nm², with 121 atoms in the slab and its layer, 2×2 k-points and a cutoff of 540 eV", "doubts": ["Some of these results are doubtful; see the notes after them."], "not_searched": ["No further reaction was searched, since in the learned potential the precursor reacts freely with the face itself."], "whole_molecule": {"held_by": "bonding of its N to the face's W, bonding of its Hf to the face's W and hydrogen bonding of its N to an inhibitor's H", "shortest_distances_Å": {"its Hf to the face's W": 3.13, "its N to the face's W": 2.24}, "height_of_its_Hf_above_the_undisturbed_layer's_highest_heavy_atom_Å": -1.7, "bader_charge_of_the_bound_molecule_e": -0.32, "binding_energy_eV": {"r²SCAN+rVV10": -2.53, "rev-vdW-DF2": -2.02, "optB88-vdW": -2.18, "spread": "0.51 eV (20%)"}, "vibrations": "estimated", "desorption": {"log10_prefactor_per_second_at_250_C": 25.0, "log10_rate_constant_per_second": {"r²SCAN+rVV10": [-4.8, 0.9, 4.7], "rev-vdW-DF2": [1.2, 5.8, 8.8], "optB88-vdW": [-0.7, 4.2, 7.5], "spread": [6.0, 4.9, 4.1]}}}, "fastest_reaction_by_r²SCAN+rVV10_at_250_C": {"equation": "Hf(NMe₂)₄ → C₈H₂₃HfN₄* + H*, by C–H scission", "doubts": ["Some of these results are doubtful; see the notes after them."], "sort": "scission of one of its C–H bonds", "lengths_at_its_top_Å": {"C–H, parting": 1.51}, "barrier_eV": {"r²SCAN+rVV10": 0.58, "rev-vdW-DF2": 0.58, "optB88-vdW": 0.66, "spread": "0.08 eV (14%)"}, "top_eV": {"r²SCAN+rVV10": -1.95, "rev-vdW-DF2": -1.44, "optB88-vdW": -1.52, "spread": "0.51 eV (26%)"}, "reaction_energy_eV": {"r²SCAN+rVV10": -3.34, "rev-vdW-DF2": -2.65, "optB88-vdW": -2.64, "spread": "0.70 eV (21%)"}, "vibrations": "estimated", "log10_prefactor_per_second_at_250_C": 14.0, "notes_on_the_results": {"doubts": ["Its saddle wasn't followed down to the reactants and the products."]}}, "notes_on_the_results": {"doubts": ["The search moved inhibitors by up to 1.7 Å across the face, and the energies include that. No barrier to those moves was calculated, so the layer may block more than this shows."]}}, "HfO₂": {"cell": "1.19 nm², with 133 atoms in the slab and its layer, 1×1 k-points and a cutoff of 540 eV", "not_searched": ["The clean face's reaction Hf(NMe₂)₄ → Hf(NMe₂)₃* + NMe₂* wasn't searched here."], "whole_molecule": {"held_by": "bonding of its Hf to the face's O and hydrogen bonding of its N to the face's H", "shortest_distances_Å": {"its N to the face's H": 1.68, "its Hf to the face's O": 2.28}, "height_of_its_Hf_above_the_undisturbed_layer's_highest_heavy_atom_Å": -0.1, "bader_charge_of_the_bound_molecule_e": 0.04, "binding_energy_eV": {"r²SCAN+rVV10": -1.46, "rev-vdW-DF2": -1.2, "optB88-vdW": -1.63, "HSE06-D3(BJ)": -1.51, "ωB97M-V": -1.58, "spread": "0.43 eV (29%)"}, "vibrations": "estimated", "desorption": {"log10_prefactor_per_second_at_250_C": 22.0, "log10_rate_constant_per_second": {"r²SCAN+rVV10": [5.6, 8.8, 10.9], "rev-vdW-DF2": [8.8, 11.3, 13.0], "optB88-vdW": [3.6, 7.1, 9.5], "HSE06-D3(BJ)": [5.0, 8.3, 10.5], "ωB97M-V": [4.2, 7.7, 9.9], "spread": [5.2, 4.2, 3.5]}}}, "fastest_reaction_by_r²SCAN+rVV10_at_250_C": {"equation": "O–H* + Hf(NMe₂)₄ → O–Hf(NMe₂)₃* + HNMe₂", "doubts": ["Some of these results are doubtful; see the notes after them."], "sort": "exchange of its NMe₂ with the face's O–H", "lengths_at_its_top_Å": {"O–H, parting": 1.13, "H–N, forming": 1.43, "Hf–O, forming": 2.15}, "barrier_eV": {"r²SCAN+rVV10": 0.36, "rev-vdW-DF2": 0.35, "optB88-vdW": 0.33, "HSE06-D3(BJ)": 0.38, "ωB97M-V": 0.4, "spread": "0.07 eV (19%)"}, "top_eV": {"r²SCAN+rVV10": -1.1, "rev-vdW-DF2": -0.85, "optB88-vdW": -1.3, "HSE06-D3(BJ)": -1.13, "ωB97M-V": -1.18, "spread": "0.45 eV (41%)"}, "reaction_energy_with_the_by_product_in_the_gas_eV": {"r²SCAN+rVV10": -1.4, "rev-vdW-DF2": -1.26, "optB88-vdW": -1.61, "HSE06-D3(BJ)": -1.57, "ωB97M-V": -1.52, "spread": "0.35 eV (25%)"}, "desorption_barrier_of_the_by_product_eV": {"r²SCAN+rVV10": 0.61, "rev-vdW-DF2": 0.47, "optB88-vdW": 0.61, "HSE06-D3(BJ)": 0.47, "ωB97M-V": 0.69, "spread": "0.22 eV (36%)"}, "vibrations": "calculated and estimated", "log10_prefactor_per_second_at_250_C": 12.9, "notes_on_the_results": {"doubts": ["The search met a form of the layer that lies 0.18 eV below the one that it was given, and its energies count from that.", "Other bonds changed too, or an inhibitor was pushed up, and the energies include that."]}}, "other_reactions": [{"equation": "[C₇H₁₇NO₂Si]H* + Hf(NMe₂)₄ → [C₇H₁₇NO₂Si]Hf(NMe₂)₃* + HNMe₂, where the inhibitor's group is in square brackets", "r²SCAN+rVV10": {"top_eV": 0.24, "reaction_energy_with_the_by_product_in_the_gas_eV": -0.08}, "notes_on_the_results": {"doubts": ["The search met a form of the layer that lies 0.18 eV below the one that it was given, and its energies count from that."]}}], "notes_on_the_results": {"doubts": ["The search met a form of the layer that lies 0.18 eV below the one that it was given, and its energies count from that."]}}}, "comparison": {"about": "These are calculated steps on ideal slabs, and no forecast of whether or where a film grows, even where the methods agree. A rule that we built on such steps called 22 of 50 published cases of selective deposition rightly (44%), where always saying “no selectivity” gets 25. What follows comes from the same states as the rates above. The precursor's uptake is how often an empty site gains it for at least a second. Where the bound molecule stays that long, every collision is assumed to count, less any that a calculated saddle before that state turns back. Otherwise it's the collisions times the chance of its likeliest reaction that leaves its central atom there. It has a range where a product can fall back or carry that atom off, or where the whole molecule, if it ignored its neighbours, would fill most sites but leaves within a second, as the further step that uses that state up takes a second or no time. Where r²SCAN+rVV10 has a by-product leave within that second, its calculated exit is the further step, and gives no range. By our own criterion the inhibitor stays where a lone molecule takes the layer's form within 100 s at 100 Pa, and then can't return to the gas within a second. A form that loses an H to a metal, or an acidic one to a bare metallic nitride's N or a metal's adsorbed O (whose hop to the metal is assumed), stays instead unless it's over 0.2 eV uphill in free energy, with that H adsorbed or gone as H₂ at 0.1 Pa, and always where we lack the H's energy. The layer is then taken to be complete, unless heat removes one of its molecules, or takes one over the top of a scission on a metal (other than a β hydrogen's), within a second, which may only thin it, and the precursor then has no rate. Nor has it where a form that wouldn't last crosses such a top, or loses one of two fragments other than H, sooner than it returns to the gas. Otherwise, where no form stays the surface is taken to be clean, though a few molecules may still break there, and where only another form does, whose layer wasn't calculated, the precursor has no rate. A layer is full by our own cut-off on what a further molecule gains, and a missing molecule's site is as it was before the inhibitor came. Further bonds, cross-links and reactions of a molecule's leftover ligands are left out, and only a few sorts of loss were searched. A form that has given off a by-product is assumed not to return, though on a hydroxylated oxide it might, by taking a neighbouring OH's proton.", "the_inhibitor's_fate": {"W(110)": {"note": "These leave out a possible way of decomposing, which wasn't searched.", "r²SCAN+rVV10": ["thins or decomposes", "thins or decomposes", "thins or decomposes"], "rev-vdW-DF2": ["thins or decomposes", "thins or decomposes", "thins or decomposes"], "optB88-vdW": ["thins or decomposes", "thins or decomposes", "thins or decomposes"]}, "HfO₂": {"r²SCAN+rVV10": ["stays", "stays", "stays"], "rev-vdW-DF2": ["stays", "stays", "stays"], "optB88-vdW": ["stays", "stays", "stays"], "HSE06-D3(BJ)": ["stays", "stays", "stays"], "ωB97M-V": ["stays", "stays", "stays"]}}, "log10_of_the_precursor's_uptake_on_W(110)_over_that_on_HfO₂": {"without the inhibitor": {"r²SCAN+rVV10": [0.0, 0.0, 0.0], "rev-vdW-DF2": [0.0, 0.0, 0.2], "optB88-vdW": [0.0, 0.0, 0.0], "spread": [0.0, 0.0, 0.2]}}, "at_250_C": {"the inhibitor": "By r²SCAN+rVV10, on W(110) the inhibitor thins or decomposes, and on HfO₂ it stays. On W(110) heat breaks up a better-held molecule of the layer in very roughly 10^-3 s (C₇H₁₈NO₂Si* → C₃H₈N* + C₄H₁₀O₂Si*, +0.7 eV), though its fragments may rejoin. What that leaves can differ from the calculated gap. On HfO₂ each of its molecules keeps a reactive group on its Si, whose further reactions are left out. On HfO₂ no rate is given for the layer's loss by H₂O. The film's own surface is like HfO₂, so in this model further doses of the inhibitor would fare on the film as they do there.", "without the inhibitor": "By r²SCAN+rVV10, on W(110) the precursor binds by 4.0 eV and stays, and is assumed to be taken up at every collision, which is an upper limit, as any barrier on its way in is left out. On HfO₂ the precursor is taken up by reacting (O–H* + Hf(NMe₂)₄ → O–Hf(NMe₂)₃* + HNMe₂), at about 10^4 s⁻¹. Its calculated uptake is within tenfold on the two by all 3 methods. It's over 1 s⁻¹ on both by all 3 methods."}}, "run_times": {"about": "Measured hours of all the calculations that this pair draws on, most of which other records share. A card is a GPU.", "programs": ["dft", "dft", "PET-MAD-S 1.6.0", "simple-dftd3 1.7"], "r²SCAN+rVV10": {"core_hours": 1859.96}, "rev-vdW-DF2": {"core_hours": 160.72}, "optB88-vdW": {"core_hours": 170.23}, "HSE06-D3(BJ)": {"core_hours": 217.68, "card_hours": 0.08}, "ωB97M-V": {"core_hours": 496.11, "card_hours": 0.17}, "searches, and other runs": {"core_hours": 726.13, "card_hours": 0.46}}}